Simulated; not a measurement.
{"formula": "Al2MoO6", "space_group": "P4_2/mnm", "property": "surface energy and band edges", "of": {"face": "(1 0 0)", "termination": "O (out of 3 O), with 2 O (out of 3 O) at 0.48 Å and Al2Mo at 1.37 Å beneath it as cut"}, "method": {"name": "r²SCAN on a slab", "program": "dft"}, "notes": ["The cut isn't flat, but goes round some atoms.", "The cut breaks 20.8 Al–O (1.87 to 1.92 Å) bonds per nm², for the two new faces together.", "The slab is bare and stoichiometric. A learned potential (PET-OMat) chose its cut and starting positions, from which r²SCAN relaxed it.", "The remaining notes are on the crystal's structure and ground state.", "The gap in r²SCAN is typically 20 to 30% too narrow, by our tests."], "caution": "Some of these results are doubtful; see the notes after them.", "values": {"surface_energy_J_per_m2": null, "ionisation_energy_eV": null, "electron_affinity_eV": null}, "structure": {"cell": {"a": 4.487, "c": 8.572}, "sites": [["Al", "4e", 0, 0, 0.336], ["Mo", "2a", 0, 0, 0], ["O", "4f", 0.305, 0.305, 0], ["O", "8j", 0.3019, 0.3019, 0.3338]], "relaxed_in": "r²SCAN", "starting_structure": "a calculated one from the Alexandria database", "slab": {"atoms": 54, "thickness_A": 13.5, "surface_cell": {"a": 4.49, "b": 8.57, "gamma": 90.0}}}, "ground_state": {"method": "r²SCAN", "program": "dft", "energy_above_hull_meV_per_atom": 60, "magnetic_order": "none"}, "notes_on_the_results": {"notes": ["More than 3.5 Å below the face, neighbouring atoms move 0.7 Å against each other as the slab relaxes, so it may no longer be a piece of this crystal. So its figures are unreliable, and none is given as a value."], "on_the_method": {"known_error": "None applies, since it gives no value."}}, "run_times": {"this_property": ["The learned potential PET-OMat, first guess at the structure, which DFT may not use (18 atoms): 12 s on 4 vCPUs (Intel Xeon).", "The learned potential PET-OMat, screening and relaxations of candidate slabs, 3 runs (at most 128 atoms): from 2.6 min (1 face) to 6.9 min (13 faces) on 16 vCPUs, summing to 13 min.", "r²SCAN relaxation in a fixed cell (72 atoms, 6 k-points, cell with vacuum, 7 steps): 30 s on 16 vCPUs (AMD EPYC).", "r²SCAN single point, 2 runs: 6 s (18 atoms, 96 k-points) and 4.3 min (72 atoms, 12 k-points, cell with vacuum) on 4 vCPUs.", "r²SCAN relaxation in a fixed cell, 6 runs (cell with vacuum): from 20 s (54 atoms, 8 k-points, 5 steps) to 49 s (90 atoms, 15 k-points, 8 steps) on 16 vCPUs (AMD EPYC), summing to 3.4 min.", "r²SCAN single point, 6 runs (cell with vacuum): from 15 s (54 atoms, 15 k-points) to 51 s (90 atoms, 28 k-points) on 16 vCPUs (AMD EPYC), summing to 3.0 min.", "r²SCAN single point, 6 runs: from 10 s (18 atoms, 90 k-points) to 38 s (72 atoms, 4 k-points, cell with vacuum) on 4 vCPUs (AMD EPYC), summing to 2.3 min.", "r²SCAN single point with band energies, 3 runs (cell with vacuum): from 37 s (90 atoms, 15 k-points, bands at 21 k-points) to 79 s (90 atoms, 28 k-points, bands at 26 k-points) on 16 vCPUs (AMD EPYC), summing to 2.9 min.", "r²SCAN single point with band energies, 2 runs (18 atoms, bands at 1 k-point): 7 s (75 k-points) and 9 s (108 k-points) on 4 vCPUs (AMD EPYC).", "HSE06 single point, 4 runs: from 9 s (18 atoms, 108 k-points) to 99 s (54 atoms, 8 k-points, cell with vacuum) on 16 vCPUs (AMD EPYC), summing to 3.7 min.", "Together these used 7.4 vCPU-hours.", "These runs were for 4 cuts of its faces together."]}}